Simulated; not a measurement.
{"formula": "Fe3GeTe2", "space_group": "P6_3/mmc", "property": "surface energy and work function", "of": {"face": "(0 0 0 1)", "termination": "Te, with Fe at 1.40 Å beneath it as cut"}, "method": {"name": "r²SCAN+rVV10 on a slab", "program": "dft", "known_error": "In our r²SCAN tests on four faces of Fe and Ni, work functions were 0.25 to 1.0 eV too low, and Fe's mean surface energy matched measurement; other magnets' are untested."}, "notes": ["The slab was started in the crystal's magnetic order, and no other was tried at the face.", "The surface stress is rough: in our test on one face of a metal, it went from 0.8 to 1.9 N/m with the mesh and the thickness.", "Layers, chains or molecules can stay where the learned potential left them, with forces under the limit, so the outer atoms' moves are unsure.", "The moments are sizes, for each element's outermost atoms, however deep those lie. Each is within a sphere whose radius is about 0.4 of its atom's shortest bond, so a change in that bond at the face changes the value by that alone.", "The cut breaks no bond between nearest neighbours.", "The slab is bare and stoichiometric. A learned potential (PET-OMat) chose its cut and starting positions, from which r²SCAN+rVV10 relaxed it. A reconstruction may have been missed, and no other thickness was tried.", "The values leave out spin–orbit coupling.", "The remaining notes are on the crystal's structure and ground state.", "r²SCAN+rVV10 can give a metal moments that are too large, or that the real one lacks, and can choose the wrong order."], "values": {"surface_energy_J_per_m2": 0.22, "cleavage_energy_meV_per_A2": 27.1, "work_function_eV": 4.63, "tensile_surface_stress_averaged_over_directions_N_per_m": 0.1, "outer_atoms_move_out_from_slab_middle_A": {"Te": 0.0}, "moment_within_spheres_of_topmost_atoms_μB": {"Fe": 2.78}, "their_moment_within_spheres_in_the_crystal_μB": {"Fe": 2.77}}, "structure": {"cell": {"a": 4.033, "c": 16.561}, "sites": [["Fe", "2c", "1/3", "2/3", 0.25], ["Fe", "4e", 0, 0, 0.1768], ["Ge", "2d", "1/3", "2/3", 0.75], ["Te", "4f", "1/3", "2/3", 0.0925]], "relaxed_in": "r²SCAN+rVV10", "starting_structure": "a calculated one from the Materials Cloud three-dimensional crystals database, as copied in the data set Massive Atomic Diversity", "slab": {"atoms": 12, "thickness_A": 16.6, "surface_cell": {"a": 4.03, "b": 4.03, "gamma": 120.0}}}, "ground_state": {"method": "r²SCAN+rVV10", "program": "dft", "energy_above_hull_meV_per_atom": 18, "magnetic_order": "ferromagnetic"}, "run_times": {"this_property": ["The learned potential PET-OMat, first guess at the structure, which DFT may not use (12 atoms): 9 s on 4 vCPUs (AMD EPYC).", "The learned potential PET-OMat, screening and relaxations of candidate slabs (at most 96 atoms, 12 faces): 3.2 min on 16 vCPUs (AMD EPYC).", "r²SCAN+rVV10 relaxation in a fixed cell (12 atoms, 81 k-points, spin-polarised, cell with vacuum, 4 steps): 3 s on one H100 GPU.", "r²SCAN+rVV10 single point, 2 runs (12 atoms, spin-polarised): 54 s (196 k-points, cell with vacuum) and 62 s (784 k-points) on 4 vCPUs (Intel Xeon 6975P-C).", "Together these used 60 vCPU-minutes and 3 s of an H100."]}}